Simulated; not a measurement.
{"formula": "Ca2AlO3F", "space_group": "P4/nmm", "property": "refractive index and optical absorption", "method": {"name": "r²SCAN by independent particles, moved to HSE06's gap, without excitons, local fields, phonons or spin–orbit coupling", "program": "dft", "known_error": "In our tests on 54 crystals with direct gaps over 1.2 eV, it missed the refractive index measured below the gap by 3% on average, while Abbe numbers were about a quarter too high, and absorption near the edge was often only half the measured."}, "notes": ["The remaining notes are on the crystal's structure and ground state.", "The gap in r²SCAN is typically 20 to 30% too narrow, by our tests."], "structure": {"origin_choice": 2, "cell": {"a": 3.636, "c": 12.302}, "sites": [["Ca", "2c", 0.25, 0.25, 0.1013], ["Ca", "2c", 0.25, 0.25, 0.3763], ["Al", "2c", 0.25, 0.25, 0.7698], ["O", "2c", 0.25, 0.25, 0.9168], ["O", "4f", 0.75, 0.25, 0.2563], ["F", "2c", 0.25, 0.25, 0.5645]], "relaxed_in": "r²SCAN", "starting_structure": "a calculated one from the Open Quantum Materials Database"}, "values": {"refractive_index_at_long_wavelengths": 1.72, "electronic_permittivity": 2.96, "refractive_index_at_589_nm": 1.74, "refractive_index_at_589_nm_by_polarisation": {"across c": 1.73, "along c": 1.76}, "birefringence_at_long_wavelengths": 0.027, "birefringence_at_589_nm": 0.027, "abbe_number": 58, "onset_of_direct_absorption_at_1_per_μm_eV": 6.46, "onset_above_band_gap_eV": 1.03, "onset_of_direct_absorption_at_10_per_μm_eV": 7.29, "direct_absorption_at_589_nm_per_μm": 0, "efficiency_of_an_ideal_solar_cell_0.5_μm_thick_by_direct_absorption_percent": 0.0}, "ground_state": {"method": "r²SCAN", "program": "dft", "energy_above_hull_meV_per_atom": 23, "magnetic_order": "none"}, "notes_on_the_results": {"notes": ["Every transition is moved up by 1.00 eV, which makes the least direct gap 6.40 eV, as in HSE06. The band gap in HSE06 is 5.43 eV, and without phonons nothing is absorbed between the two.", "The transition across r²SCAN's least direct gap, at Γ, is weak: its Kane energy 2|p|²/m is 0.94 eV, as a mean over polarisations (1.4 across c and 0.00 along c). Several states lie at each end, and the Kane energy is summed over those at one end. The first transition at that point whose mean Kane energy is 1 eV or more lies 0.72 eV higher.", "Some polarisation reaches 1 per μm at 6.44 eV, and at 7.02 eV all of them do, a spread of 0.58 eV. By axis, it is first reached at 6.44 eV across c and 7.02 eV along c.", "Up to 13 eV, the mean ε₂, smoothed by 0.1 eV, has peaks of 4.2 at 9.7 eV and 3.4 at 11.4 eV.", "The onsets share the error of HSE06's gap. In our tests on crystals other than halides to which it gave 4 to 6 eV, HSE06 missed 14 measured band gaps by 0.4 eV on average, nearly always too narrow, and 28 edges of absorption by as much, either way."]}, "run_times": {"this_property": ["HSE06 single point with band energies (14 atoms, 36 k-points, bands at 2 k-points): 15 s on 16 vCPUs (AMD EPYC).", "r²SCAN single point with independent-particle optics, 2 runs (14 atoms, 128 k-points): 11 s (1 k-point for the optics, 45 empty bands) and 2.3 min (58 empty bands, k·p interpolation between the k-points) on 4 vCPUs (AMD EPYC).", "Together these used 14 vCPU-minutes."]}}